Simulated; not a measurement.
{"material": "amorphous Be₀.₉Mg₀.₁O₁ on GaN", "family": "amorphous insulators on GaN and silicon carbide", "design": {"channel": "GaN", "host": "Be", "guest": "Mg", "share": 0.1, "nitrogen": 0}, "what": "band alignment of amorphous Be₀.₉Mg₀.₁O₁ on GaN(0001)", "method": "The line-up is the mean of 10 stacks in r²SCAN, and the insulator's edges are the median of 6 vibrating cells in dielectric-dependent PBE0. All were quenched with the learned potential PET-MAD. The channel's edges are HSE06's, with spin–orbit coupling. The code is our DFT code, but for the channel's lattice and spin–orbit shift and the permittivity, which are VASP's. The interfaces are abrupt, with no interlayer. A stack has a gap if r²SCAN gives it over 0.3 eV at its one k-point. The others are averaged in, and the barriers are unsound if they are the majority. The optical permittivity is from r²SCAN in VASP.", "check_against_measurements": {"summary": "Barriers for holes were compared with 18 photoemission values from three groups, mostly of simple oxides on GaN. A change of insulator within one group's values was 0.63 eV off, against 1.03 eV for predicting no change, but among the metal oxides alone it was hardly better than predicting no change. Barriers for electrons failed the same check (1.6 eV off, no better than no change), and oxynitrides, the interface's own dipole and the other properties are unchecked.", "properties": {"barrier for holes": {"bar": "missed, with an error in a change of 0.63 eV, where 0.5 was allowed and predicting no change gives 1.03", "least_change_taken_as_resolved": "0.65 eV"}}, "failed": {"barrier for electrons": "an error in a change of 1.63 eV, against a bar of 0.50 and 1.60 for predicting no change"}}, "known_limit": "Against 12 measured cases on GaN and SiC, ten of this method's conduction edges were within about 0.8 eV, as often high as low. MgO's was about 3 eV too low, and that of an oxide of Al and Ti 1.5 eV too high. So a change in the barrier for electrons between insulators was no better than predicting none.", "caveats": ["By our own rule, a cell is partly crystallised if its cations' strongest Bragg peak is over half a perfect crystal's. Glassy ones have 0.15 to 0.4 of it, and some lie between.", "The hybrid's gaps of these glasses can miss those of real films by about 2 eV either way. Silica's is 9.9 eV against a measured 8.9 (Afanas'ev and Stesmans, 2000), and MgO's barriers on GaN are 2.3 eV for holes and 0.1 for electrons, against a measured 1.2 and 2.8 (Supardan and colleagues, 2019)."], "percent_of_stacks_with_a_gap": 100.0, "channel_gap_ev": 3.154, "values": {"electron_barrier_ev": 3.015, "hole_barrier_ev": 1.749, "insulator_gap_ev": 7.919, "density_g_cm3": 2.426, "optical_permittivity": 2.646}, "standard_errors_of_sampling": {"electron_barrier_ev": 0.116, "hole_barrier_ev": 0.096, "insulator_gap_ev": 0.052, "density_g_cm3": 0.021, "optical_permittivity": 0.016}, "partly_crystallised_but_counted_with_the_rest": {"stacks": "0 of 10", "cells_of_the_glass": "0 of 6"}, "definitions": "The barrier for holes is the channel's valence edge less the insulator's, and that for electrons is the insulator's conduction edge less the channel's. By our own rule, the glass's valence edge passes over one filled level for every 20 anions, which in oxides usually puts it 0.2 to 0.7 eV under the highest, and with nitrogen can put it further. Its conduction edge passes over up to as many empty levels that are spread over fewer than ten atoms.", "run_times": ["r²SCAN and HSE06 on the channel's crystal in our DFT code (4 atoms): 11 s on 16 vCPUs (Intel Xeon).", "melt, quench and vibrations of the glass with PET-MAD, 6 runs (150 atoms): 2,165 to 2,335 s each on 4 vCPUs (Intel Xeon).", "r²SCAN relaxation of the glass in our DFT code, 6 runs (150 atoms): 106 to 310 s each on 16 vCPUs (AMD EPYC, Intel Xeon).", "levels of the glass in our DFT code, once with HSE06 and twice with dielectric-dependent PBE0, 6 runs (150 atoms): 158 to 509 s each on 16 vCPUs (AMD EPYC, Intel Xeon).", "melt and quench of the insulator on the channel with PET-MAD, 10 runs (335 atoms): 821 to 2,396 s each on 16 vCPUs (AMD EPYC, Intel Xeon).", "r²SCAN relaxation of the stack in our DFT code, 10 runs (425 atoms): 303 to 823 s each on 16 vCPUs (AMD EPYC, Intel Xeon)."]}